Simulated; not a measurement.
{"property": "XPS core-level shifts at a defect", "host": "wurtzite GaN", "formula": "GaN", "space_group": "P6_3mc", "defect": "Li on a site of Ga next to an interstitial F", "symbol": "Li_Ga–F_i(-1)", "charge": -1, "series": ["Core-level shifts of F in wurtzite GaN", "Core-level shifts of Li in wurtzite GaN", "Core-level shifts of the host's atoms around a guest on a site of Ga next to an interstitial F in wurtzite GaN"], "method": "Every value is calculated by DFT, and not measured, in the plane-wave PAW program VASP 6.6.1. The cell has 156 sites, on a lattice from r²SCAN in our DFT code, with one mean-value k-point, a cutoff of 410 eV, a finer grid for the density than usual and the PAW files F, Ga_d_GW, Li_GW and N. The start is the lowest state of this charge in an earlier search of many sites, shapes and spins, in r²SCAN and HSE06. Its relaxation is in the meta-GGA r²SCAN, as a closed shell. That state's bonds, charges and core levels are used to choose at most three atoms, within 5.5 Å of the defect. On that structure, r²SCAN, the screened hybrid HSE06 and the GGA PBEsol give each one's binding energy as the difference of two total energies (ΔSCF), without and with a whole core hole. Its electron leaves the cell, the valence electrons relax, and the atoms and the other core electrons are held. The hole has no spin, and there is no spin–orbit coupling. Such an energy holds a constant of the PAW file, so only its shift is given, from a reference in the same supercell. Our own code aligns each cell with the perfect one by its far atoms' core levels, and takes out the potential of a charged defect's images, as Kumagai and Oba's point charges (Phys. Rev. B 89, 195205) in the crystal's calculated static permittivity. Bader charges are from critic2, with the smooth valence density summed in the whole density's basins, so they can differ from all-electron ones. The warm-ups start from neutral atoms' density, which in a charged cell draws a harmless warning from VASP's mixer (BRMIX).", "definitions": "A positive shift is to a higher binding energy. It's that between two peaks of one sample, with one Fermi level, in the limit of few defects. A defect that moves the Fermi level also moves all the peaks together, which isn't counted. A charged defect's own potential is counted, with no screening by free carriers or by a nearby defect of the other sign. The initial-state part is from the Kohn–Sham core level in the ground state, and the screening part is the rest, which is negative where the electrons screen the hole better than at the reference. The final state is the one that an SCF with a closed shell reached, and there are no satellites, widths or intensities. Few atoms lie beside a dilute defect, so a shift doesn't show that its peak could be seen. A small v is a vacancy.", "lab_check": "This method missed its lab check, whose mark was a mean miss of 25%. On 36 shifts of a host's atom with one or two known bonds changed, r²SCAN's mean miss was 0.63 eV, or 56% of the measured shifts' mean size (59% in HSE06 and 52% in PBEsol). Of the 34 that were measured at 0.3 eV or more, it gave 33 the right sign and 1 almost no shift, but it gave the smaller shift of Si–H in silicon the wrong sign. All are lines of O, C, Si, Ge or As, so no metal's line was checked, and none was measured at a lone defect in a bulk crystal. They are of the same bond at a surface, at an interface or in a film, where its strain, screening and charge differ. Our shift was too large in 13 of the 14 where our defect was charged (mostly O–H), and too small in 15 of the 22 where it was neutral. On 6 shifts between two forms of a guest, mostly in heavily doped or implanted samples, r²SCAN's mean miss was 2.55 eV (89%), with every sign right. Most of that miss is from two shifts in SiO₂ between forms of opposite charge, which it made about 2.5 times too large.", "known_error": "In our tests in r²SCAN, a cell about twice as large moved 35 shifts at 16 charged defects by a mean 0.02 eV (1.5% of their mean size) and at most 0.08, and 12 shifts at 6 neutral ones by a mean 0.04 eV (6%) and at most 0.15, at a deep defect in silicon. A cutoff of 600 eV with harder PAW files for the light elements moved 20 shifts by a mean 0.01 eV (0.7%). Like atoms' core levels in the perfect cells differ by up to 0.04 eV, and mostly by under 0.01, so a shift of under 0.1 eV means little. Searching 61 defects again, with three times the random moves, found a lower state at 7 of their 183 stable charges (4%).", "lines": [{"line": "F 1s", "atom": "F1", "which": "the defect's own F", "neighbours_in_r²SCAN": "1 N at 1.49 Å and 1 Li at 1.75 Å", "Bader_charge_in_r²SCAN_e": -0.48, "against": "the line of F_N(+2) in the same crystal", "shift_eV": {"r²SCAN": -1.64, "HSE06": -1.54, "PBEsol": -1.52}, "agreement_between_methods": "The three methods agree on the sign. They span 0.12 eV, or 8% of their mean size.", "parts_in_r²SCAN_eV": {"initial_state": -1.53, "screening": -0.11}, "alignment_and_images_included_in_r²SCAN_eV": -1.03, "reference_sites_in_r²SCAN": [{"neighbours": "4 Ga at 2.19 to 2.28 Å", "Bader_charge_e": -0.83}]}, {"line": "Li 1s", "atom": "Li2", "which": "the defect's own Li", "neighbours_in_r²SCAN": "1 F at 1.75 Å, 3 N at 1.95 to 2.03 Å and 3 Ga at 2.66 to 2.72 Å", "Bader_charge_in_r²SCAN_e": 0.83, "against": "the line of Li_Ga(-2) in the same crystal", "shift_eV": {"r²SCAN": 0.88, "HSE06": 0.89, "PBEsol": 0.87}, "agreement_between_methods": "The three methods agree on the sign. They span 0.02 eV, or 2% of their mean size.", "parts_in_r²SCAN_eV": {"initial_state": 0.92, "screening": -0.04}, "alignment_and_images_included_in_r²SCAN_eV": 0.37, "reference_sites_in_r²SCAN": [{"neighbours": "4 N at 2.03 to 2.04 Å", "Bader_charge_e": 0.83}]}, {"line": "N 1s", "atom": "N3", "which": "the N whose bonds the defect changes most, or one of several such, which is on or near a site of its own, 1.5 Å from the nearest part of the defect", "neighbours_in_r²SCAN": "1 F at 1.49 Å and 3 Ga at 1.95 to 1.99 Å", "Bader_charge_in_r²SCAN_e": -0.83, "against": "the line of N in the perfect crystal", "shift_eV": {"r²SCAN": 1.68, "HSE06": 2.0, "PBEsol": 1.47}, "agreement_between_methods": "The three methods agree on the sign. They span 0.53 eV, or 31% of their mean size.", "parts_in_r²SCAN_eV": {"initial_state": 1.73, "screening": -0.05}, "alignment_and_images_included_in_r²SCAN_eV": -0.37, "reference_sites_in_r²SCAN": [{"neighbours": "4 Ga at 1.95 Å", "Bader_charge_e": -1.61}]}], "structure_in_r²SCAN": {"shape": "One F lies between the sites, with 1 N at 1.49 Å and 1 Li at 1.75 Å. One Li lies 0.71 Å from a 4-fold site of Ga, with 1 F at 1.75 Å, 4 N at 1.95 to 2.52 Å and 3 Ga at 2.66 to 2.72 Å. Those two atoms are 1.75 Å apart.", "largest_force_eV_per_Å": 0.04, "nearest_and_most_shifted_atoms": {"columns": "atom, x, y and z (Å from the defect's middle), Bader charge (e), and initial-state shift (eV; F 1s, Ga 2p, Li 1s and N 1s) from its own site in the perfect crystal, or for one of the defect's own atoms from its reference", "rows": ["F1 -0.196 0.105 0.848 -0.48 -1.53", "Li2 0.196 -0.105 -0.848 +0.83 +0.92", "N3 0.180 -0.101 2.274 -0.83 +1.73", "N4 1.881 0.879 -0.861 -1.65 -1.57", "N5 0.182 -2.058 -0.864 -1.65 -1.58", "N6 -1.565 0.907 -0.925 -1.61 -1.69", "Ga7 -1.521 0.882 2.595 +1.64 -0.04", "N8 0.178 -0.096 -3.366 -1.63 -0.41", "Ga9 1.801 0.843 -2.748 +1.60 -0.62", "Ga10 0.178 -1.973 -2.749 +1.60 -0.62", "Ga11 -1.457 0.844 -2.784 +1.60 -0.71", "Ga12 0.177 -2.039 2.524 +1.62 -0.08", "Ga13 1.859 0.867 2.524 +1.62 -0.08", "Ga14 -2.969 -0.070 -0.168 +1.62 -0.63", "Ga15 -1.418 2.611 -0.165 +1.62 -0.63", "N16 -2.997 -0.087 1.819 -1.61 -0.20", "Ga17 1.735 -2.832 -0.161 +1.62 -0.64", "Ga18 3.331 -0.079 -0.163 +1.61 -0.63"]}, "references": {"F_N(+2)": "One F lies on a 4-fold site of N, with 4 Ga at 2.19 to 2.28 Å.", "Li_Ga(-2)": "One Li lies on a 4-fold site of Ga, with 4 N at 2.03 to 2.04 Å."}, "primitive_cell_Å": ["3.1839 0.0000 0.0000", "-1.5920 2.7574 0.0000", "0.0000 0.0000 5.1846"], "supercell_matrix": [[3, -1, 1], [-2, -3, 2], [1, -2, -2]], "nearest_image_Å": 12.6}, "run_times": ["r²SCAN relaxation in VASP, with core levels and a triplet's single point, 3 runs (156 to 157 atoms): 1,032 to 2,339 s each on 16 vCPUs (AMD EPYC, Intel Xeon).", "r²SCAN relaxation of the perfect cell in VASP, with core levels (156 atoms): 701 s on 16 vCPUs (AMD EPYC).", "r²SCAN single point in VASP, and its Bader charges in critic2, 4 runs (156 to 157 atoms): 455 to 791 s each on 16 vCPUs (AMD EPYC, Intel Xeon).", "r²SCAN single points without a core hole and with each, in VASP, from a semilocal warm-up, 4 runs (156 to 157 atoms): 970 to 2,652 s each on 16 vCPUs (AMD EPYC).", "HSE06 single point without a core hole, in VASP, from a semilocal warm-up, 4 runs (156 to 157 atoms): 2,561 to 3,532 s each on 16 vCPUs (AMD EPYC).", "HSE06 single point with a core hole, in VASP, from a semilocal warm-up, 6 runs (156 to 157 atoms): 1,786 to 5,404 s each on 16 vCPUs (AMD EPYC, Intel Xeon).", "PBEsol single points without a core hole and with each, in VASP, from a semilocal warm-up, 4 runs (156 to 157 atoms): 486 to 1,008 s each on 16 vCPUs (AMD EPYC).", "PBEsol single point without a core hole, in VASP, from a semilocal warm-up (156 atoms): 181 s on 16 vCPUs (Intel Xeon)."]}